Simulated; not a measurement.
{"formula": "RbCoFeF6", "space_group": "P-1", "property": "lattice thermal conductivity", "of": {"temperature_K": 300}, "method": {"name": "harmonic phonons by finite displacements in r²SCAN+U", "program": "Our DFT code for the forces and phonopy 4.13 for the interpolation, with our own scripts for the force constants and sums", "known_error": "In our tests of r²SCAN, 11 of 136 crystals with a measured structure had an imaginary mode, and in 7 crystals whose lowest mode was at 20i to 73i cm⁻¹, VASP's lay within 9 cm⁻¹ of it."}, "notes": ["Wavevectors q are in the reciprocal axes of the conventional cell.", "The remaining notes are on the crystal's structure and ground state.", "The crystal's structure is within 0.1 Å of space group C2/m.", "In our tests on five chlorides and bromides, the gap in r²SCAN with a U was up to 1.5 eV too narrow. We have tested no fluoride, whose gap may be several eV too narrow.", "r²SCAN+U can choose the wrong magnetic order, or give one to a crystal that really has none.", "With a U, an order of the d orbitals can distort a crystal far more than it really does."], "caution": "Some of these results are doubtful; see the notes after them.", "values": {"conductivity_W_per_m_K": null}, "structure": {"cell": {"a": 7.242, "b": 7.356, "c": 7.365, "alpha": 90.67, "beta": 119.38, "gamma": 119.47}, "sites": [["Rb", "2i", 0.2406, 0.6385, 0.345], ["Co", "1a", 0, 0, 0], ["Co", "1d", 0.5, 0, 0], ["Fe", "1b", 0, 0, 0.5], ["Fe", "1e", 0.5, 0.5, 0], ["F", "2i", 0.1408, 0.0727, 0.3279], ["F", "2i", 0.2409, 0.9265, 0.6689], ["F", "2i", 0.2422, 0.9146, 0.0697], ["F", "2i", 0.25, 0.3109, 0.6894], ["F", "2i", 0.2599, 0.3316, 0.0744], ["F", "2i", 0.3587, 0.6714, 0.9266]], "relaxed_in": "r²SCAN+U (U = 2.3 eV on Co and 2.5 eV on Fe)", "starting_structure": "a calculated one from the Alexandria database"}, "ground_state": {"method": "r²SCAN+U", "program": "our DFT code", "energy_above_hull_meV_per_atom": 12, "magnetic_order": "ferrimagnetic"}, "notes_on_the_results": {"notes": ["No conductivity was calculated, since the Boltzmann equation needs every phonon to be real.", "There are imaginary modes at 6 of the 8 wavevectors that were calculated. The lowest calculated mode is 40i cm⁻¹ at q = (0, 1/2, 1/2). It has 82% of its kinetic energy on F and 16% on Co. F moves furthest. So the crystal would distort at 0 K, unless zero-point motion prevents it. Heat can make such a structure stable, which harmonic phonons can't show.", "Its d or f orbitals are ordered, and how its modes split depends on which of their states the search found.", "The remaining notes are on the crystal's structure and ground state.", "The crystal's relaxation began in space group Imma with 18 atoms in the primitive cell, and didn't keep that symmetry.", "Its opposed Co and Fe moments are equal, as in an antiferromagnet, and it counts as ferrimagnetic only because no symmetry relates their sites."]}, "run_times": {"this_property": ["Our DFT code, r²SCAN+U single point, 268 runs (spin-polarised): from 39 s (18 atoms, 192 k-points) to 8.8 min (36 atoms, 96 k-points) on 16 vCPUs, summing to 15 h.", "Our DFT code, PBEsol+U single point, 4 runs (18 atoms, spin-polarised): from 20 s (3×3×3 k-mesh, light settings) to 53 s (36 k-points) on 4 vCPUs (Intel Xeon), summing to 2.4 min.", "Our DFT code, PBEsol+U single point (18 atoms, 5×5×5 k-mesh, spin-polarised): 25 s on 16 vCPUs (Intel Xeon).", "Our DFT code, PBEsol+U search for the lowest filling of the orbitals, 2 runs (18 atoms, 12 k-points, spin-polarised, light settings): 33 s to 1.8 min each on 4 vCPUs (Intel Xeon).", "Our DFT code, PBEsol+U relaxation (18 atoms, 36 k-points, spin-polarised, 5 steps): 21 s on 16 vCPUs (Intel Xeon).", "Our DFT code, PBEsol+U single point with band energies, 2 runs (18 atoms, 5×5×5 k-mesh, spin-polarised): 33 s (bands at 29 k-points) and 38 s (bands at 115 k-points) on 16 vCPUs (Intel Xeon).", "Our DFT code, PBEsol+U DFPT permittivity and Born charges with their ground state (18 atoms, 108 k-points, further k-points of its own for the field's response, spin-polarised): 14 min on 16 vCPUs (Intel Xeon).", "phonopy, phonon spectrum and thermal properties from given force constants (18 atoms): 12 s on 4 vCPUs (AMD EPYC).", "phonopy, phonon density of states from given force constants (18 atoms): 5 s on 4 vCPUs (AMD EPYC).", "Together these used 238 vCPU-hours."]}}